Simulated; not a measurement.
{"formula": "TiVCu4Zn2", "space_group": "P4/mmm", "property": "plasma frequency and Fermi velocity", "method": {"name": "r²SCAN", "program": "The DFT code and BoltzTraP2 26.3.1", "known_error": "In our tests on 28 metals, its plasma frequencies missed the measured ones by 13% in the median and were mostly too high, most of all in the magnets Fe and FeSn, at 1.7 and 2.6 times the measured."}, "notes": ["BoltzTraP2 interpolated the bands from 432 irreducible k-points. The sums over the Fermi surface are at 300 K, without spin–orbit coupling. The plasma frequency is Drude's, unscreened. All electrons are taken to have one mean free path λ, which isn't calculated. Correlations that make electrons heavier are left out.", "These are the figures of the magnetic order that is given, and can change much with that order.", "The remaining notes are on the crystal's structure and ground state.", "r²SCAN can give a metal moments that are too large, or that the real one lacks, and can choose the wrong order."], "values": {"plasma_frequency_eV": 2.24, "rms_fermi_velocity_1e5_m_per_s": 2.42, "resistivity_times_mean_free_path_1e-16_ohm_m2": 25.5, "lowest_plasma_frequency_eV": 2.22, "highest_plasma_frequency_eV": 2.25, "resistivity_times_mean_free_path_along_best_axis_1e-16_ohm_m2": 25.3, "resistivity_times_mean_free_path_along_worst_axis_1e-16_ohm_m2": 25.8}, "structure": {"cell": {"a": 4.179, "c": 5.89}, "sites": [["Ti", "1a", 0, 0, 0], ["V", "1d", 0.5, 0.5, 0.5], ["Cu", "4i", 0, 0.5, 0.253], ["Zn", "1b", 0, 0, 0.5], ["Zn", "1c", 0.5, 0.5, 0]], "relaxed_in": "r²SCAN", "starting_structure": "a calculated one from the Open Quantum Materials Database"}, "ground_state": {"method": "r²SCAN", "program": "dft", "energy_above_hull_meV_per_atom": 54, "magnetic_order": "antiferromagnetic"}, "notes_on_the_results": {"notes": ["The plasma frequency is 2.25 eV in the ab plane and 2.22 along c, with a root mean square of 2.24. On their own k-mesh, these sums have 0.42 states per eV and atom at the Fermi level.", "The resistivity times λ is 25.3 × 10⁻¹⁶ Ω m² in the ab plane and 25.8 along c, with a harmonic mean of 25.5."]}, "run_times": {"this_property": ["r²SCAN single point with band energies, 6 runs (16 atoms, 432 k-points, spin-polarised): from 40 s (bands at 72 k-points) to 90 s (bands at 320 k-points) on 16 vCPUs, summing to 6.7 min.", "BoltzTraP2, band interpolation and Boltzmann transport, 3 runs (16 atoms, 14 bands): from 5 s (72 irreducible k-points) to 7 s (176 irreducible k-points) on 4 vCPUs (Intel Xeon), summing to 17 s.", "Together these used 1.8 vCPU-hours."]}}